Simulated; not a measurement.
{"formula": "CaBiInBr6", "space_group": "P-31c", "property": "refractive index and optical absorption", "method": {"name": "r²SCAN+rVV10 by independent particles, moved to HSE06's gap, without excitons, local fields, phonons or spin–orbit coupling", "program": "dft", "known_error": "In our tests on 54 crystals with direct gaps over 1.2 eV, it missed the refractive index measured below the gap by 3% on average, while Abbe numbers were about a quarter too high, and absorption near the edge was often only half the measured."}, "notes": ["The onsets share the error of HSE06's gap. In our tests on 56 compounds of Tl, Pb or Bi, HSE06 without spin–orbit coupling missed the measured gap by 0.5 eV on average, and was usually too wide.", "The remaining notes are on the crystal's structure and ground state.", "Without spin–orbit coupling, the gap in r²SCAN+rVV10 of a compound of Pb, Bi or Po can be far wider than the real one, as it is in PbTe and Bi₂Te₃.", "With spin–orbit coupling a gap in r²SCAN+rVV10 is usually too narrow, so it needn't be nearer the real one than the gap without."], "caution": "Some of these results are doubtful; see the notes after them.", "structure": {"cell": {"a": 7.396, "c": 13.689}, "sites": [["Ca", "2c", "1/3", "2/3", 0.25], ["Bi", "2d", "2/3", "1/3", 0.25], ["In", "2b", 0, 0, 0], ["Br", "12i", 0.0019, 0.3664, 0.629]], "relaxed_in": "r²SCAN+rVV10", "starting_structure": "a calculated one from the Alexandria database"}, "values": {"refractive_index_at_long_wavelengths": 2.11, "electronic_permittivity": 4.45, "refractive_index_at_589_nm": 2.25, "birefringence_at_long_wavelengths": 0.003, "birefringence_at_589_nm": 0.004, "abbe_number": 9.4, "onset_of_direct_absorption_at_1_per_μm_eV": 3.12, "onset_above_band_gap_eV": 0.08, "onset_of_direct_absorption_at_10_per_μm_eV": 3.28, "direct_absorption_at_589_nm_per_μm": 0, "efficiency_of_an_ideal_solar_cell_0.5_μm_thick_by_direct_absorption_percent": 3.2}, "ground_state": {"method": "r²SCAN+rVV10", "program": "dft", "energy_above_hull_meV_per_atom": 57, "magnetic_order": "none"}, "notes_on_the_results": {"notes": ["Every transition is moved up by 0.41 eV, which makes the least direct gap 3.11 eV, as in HSE06. The band gap in HSE06 is 3.04 eV, and without phonons nothing is absorbed between the two.", "The transition across r²SCAN+rVV10's least direct gap, at Γ, is allowed: its Kane energy 2|p|²/m is 3.10 eV, as a mean over polarisations (2.2 across c and 5.0 along c). That is summed over the 3 transitions within about 0.03 eV of the lowest.", "Up to 10 eV, the mean ε₂, smoothed by 0.1 eV, has peaks of 4.2 at 3.5 eV, 8.6 at 5.4 eV and 3.6 at 7.0 eV.", "Sunlight (AM1.5G) offers 1.7 mA/cm² above the band gap of 3.04 eV, of which a film 500 nm thick on a mirror, with no reflection at its front, absorbs 1.3 by direct transitions. With only the radiative loss of a perfect absorber with that gap, a film's efficiency would be 3.2%.", "Spin–orbit coupling, which is left out, narrows the least direct gap by 1.13 eV, and may move the onsets by as much. The absorption at 589 nm could then be much stronger. The Abbe number would be lower, with the edge so near to blue light. A solar cell's efficiency could be far from this one."]}, "run_times": {"this_property": ["HSE06 single point with band energies (18 atoms, 18 k-points, bands at 4 k-points): 40 s on 32 vCPUs (Intel Xeon).", "r²SCAN+rVV10 single point with independent-particle optics (18 atoms, 32 k-points, 200 bands, k·p interpolation between the k-points): 2.0 min on 4 vCPUs (Intel Xeon).", "r²SCAN+rVV10 single point with independent-particle optics (18 atoms, 32 k-points, 1 k-point for the optics, 54 empty bands): 54 s on 4 vCPUs (Intel Xeon).", "Together these used 33 vCPU-minutes."]}}